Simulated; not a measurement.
{"formula": "Pt3AgB", "space_group": "P-6m2", "property": "electric field gradients and quadrupole couplings", "method": {"name": "r²SCAN", "program": "dft", "known_error": "These runs use's own PAW data, which differ from the ground state's."}, "notes": ["The gradients are for atoms at rest. Vzz is the tensor's principal value of largest size. A coupling is the size of eQVzz/h, for the isotope's tabulated quadrupole moment Q (Stone, IAEA, INDC(NDS)-0833, 2021).", "Spin–orbit coupling is left out, which can move the gradients at and beside Pt. In our tests it moved some heavy elements' by next to nothing, and Bi's in Bi₂Se₃ by over half.", "We haven't compared a gradient at Pt with measurement, so the known error doesn't cover it."], "caution": "Some of these results are doubtful; see the notes after them.", "values": {"sites": {"Pt": {"Vzz_1e21_V_per_m2": -12.1, "asymmetry": 0.14, "Vzz_axis": "at right angles to c"}, "Ag": {"Vzz_1e21_V_per_m2": 2.51, "asymmetry": 0.02}, "B": {"Vzz_1e21_V_per_m2": -0.46, "asymmetry": 0.02, "isotope": "11B", "quadrupole_coupling_size_MHz": 0.448, "highest_NQR_line_MHz": 0.224}}}, "structure": {"cell": {"a": 5.483, "c": 2.8}, "sites": [["Pt", "3j", 0.5045, 0.4955, 0], ["Ag", "1b", 0, 0, 0.5], ["B", "1d", "1/3", "2/3", 0.5]], "relaxed_in": "r²SCAN", "starting_structure": "a calculated one from the Alexandria database"}, "ground_state": {"method": "r²SCAN", "program": "dft", "energy_above_hull_meV_per_atom": 12, "magnetic_order": "none"}, "notes_on_the_results": {"notes": ["Among the atoms of Pt, Vzz lies along 3 different directions.", "By Löwdin's projections in the DFT code, Pt's d orbitals hold 8.92 electrons, and dxy + dx²−y² − (dxz + dyz)/2 − dz² is +0.20, with z along the axis of Vzz. These counts move charge from anions to cations, so they compare only between sites with like neighbours, and to about 0.03 electron. A positive imbalance makes Vzz more positive, but uneven p orbitals, which aren't counted, often outweigh it.", "The gradient at Pt is what is left of large parts that cancel.", "At Ag and B, a coarser mesh of k-points may change the gradient by up to a quarter, or by 0.04 × 10²¹ V/m² where it is small.", "The remaining notes are on the crystal's structure and ground state.", "The crystal's relaxation began in space group C2 with 5 atoms in the primitive cell, and ended within 0.03 Å of the higher symmetry of space group P-6m2.", "The crystal lies 12 meV per atom above another structure of this formula, one from OQMD in space group C2/m."]}, "run_times": {"this_property": ["r²SCAN single point with electric field gradients (5 atoms, 5,400 k-points): 99 s on 4 vCPUs (Intel Xeon).", "r²SCAN single point with electric field gradients on a coarser k-mesh as a check (5 atoms, 2,736 k-points): 64 s on 4 vCPUs (Intel Xeon).", "r²SCAN single point (5 atoms, 1,248 k-points): 46 s on 4 vCPUs (Intel Xeon).", "Together these used 14 vCPU-minutes."]}}